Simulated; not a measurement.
{"material": "CoSi on diamond(111)", "family": "contacts to diamond", "design": {"semiconductor": "diamond", "face": "(111)", "contact": "CoSi", "termination": null}, "name": "CoSi on diamond(111)", "semiconductor": "diamond", "semiconductor_face": "(111)", "contact": "CoSi", "contact_structure": "FeSi type", "contact_space_group": "P2_13", "spin": "none, so any magnetic order is left out", "terminating_element": null, "segregated_element": null, "method": "Periodic cells of alternating semiconductor and contact, each with two interfaces and its own orientation of the contact, which takes the strain. The learned potential PET-MAD chose each cell's endings and arrangement. Our DFT code then relaxed all but the semiconductor's middle in r²SCAN (PAW, 480 eV). A barrier joins r²SCAN's Fermi level to the bulk's HSE06 band edges through the electrostatic potential in that middle, with spin–orbit coupling in the valence edge. It and the interface energy are means of the cell's two interfaces. The interface energy is against the bulk semiconductor and the strained contact, whose strain energy is the learned potential's, at the chemical potentials given, which are in the middle of any range that is left free, and against the pure element for any added atoms. That with no reservoir has each cell at the potentials that favour it least, of those that the two crystals allow. A relaxation has settled once its forces are under 0.12 eV/Å and the next step promises under 0.03 eV, or once they are under 0.35 eV/Å and two steps have gained under 0.03 eV.", "check_against_measurements": {"summary": "This method failed its comparison with measurements on such contacts. Against published hole barriers of 38 contacts on bare or terminated diamond, it was 0.62 eV off (root mean square), and 0.31 eV too high on average. The difference between two contacts or terminations was 0.66 eV off, which ties with the 0.67 eV of predicting none. Compounds and interface energies are unchecked. That comparison came before terminated faces were made to keep their order, and a rerun of most of those cases was no better. The calculated gap is 5.30 eV, against a measured 5.47 (as quoted by Baumann and Nemanich, Journal of Applied Physics 83, 2072, 1998). So these values are this method's, and aren't known to be a real contact's.", "properties": {}}, "notes": ["with one cell, the barrier is that of the arrangement found, and another search could give a different one", "every interface is clean and at 0 K; the search lets the outer 3 to 4 Å of each crystal mix, which for a reactive metal can take up most or all of the contact, as that may be only 11 Å thick", "the search is short and can miss the lowest arrangement, and the barriers have no image lowering or band bending", "the k-mesh is shifted to leave out the zone's centre, so states at a band's very edge aren't sampled; a negative barrier means that the Fermi level lies in the band, and its size is rough", "VASP supplied the band edges' small steps from the k-mesh to the true extrema, and the spin–orbit shift"], "caution": "Some of these results are doubtful; see the notes after them.", "electron_barrier_eV": 4.79, "hole_barrier_eV": 0.51, "hse06_band_gap_eV": 5.3, "interface_energy_J_per_m2": 3.46, "interface_energy_with_no_reservoir_J_per_m2": 3.46, "values_are": "means over the cells", "cells_without_a_result": 0, "barrier_standard_error_eV": 0.14, "barrier_standard_error_is": "from the 0.14 eV by which such a contact's cells usually scatter", "chemical_potentials_against_the_elements_eV": {"C": 0.0, "Co": -0.49, "Si": -0.49}, "cells": [{"contact_face": "(201)", "contact_strains_percent": [2.8, -0.5], "area_angstrom2": 43.9, "formula": "C160Co28Si28", "electron_barrier_eV": 4.79, "hole_barrier_eV": 0.51, "interface_energy_J_per_m2": 3.46, "k_mesh": [6, 4, 1], "largest_force_eV_per_angstrom": 0.295, "relaxation_settled": true, "thickest_mixed_layer_angstrom": 0.0, "contact_atoms": 56, "contact_atoms_over_3.6_angstrom_from_the_semiconductors": 40, "structure_from_the_learned_potential": {"lattice_angstrom": [[0.0, 4.361, 0.0], [-10.071, 0.0, 0.0], [3.566, -1.475, 34.697]], "species": ["Si", "Co", "Co", "Si", "Si", "Co", "Si", "Co", "Co", "Co", "Co", "Co", "Si", "Si", "Si", "Si", "C", "C", "C", "C", "C", "C", "C", "C", "C", "C", "C", "C", "C", "C", "C", "C", "C", "C", "C", "C", "C", "C", "C", "C", "C", "C", "C", "C", "C", "C", "C", "C", "C", "C", "C", "C", "C", "C", "C", "C", "C", "C", "C", "C", "C", "C", "C", "C", "C", "C", "C", "C", "C", "C", "C", "C", "C", "C", "C", "C", "C", "C", "C", "C", "C", "C", "C", "C", "C", "C", "C", "C", "C", "C", "C", "C", "C", "C", "C", "C", "C", "C", "C", "C", "C", "C", "C", "C", "C", "C", "C", "C", "C", "C", "C", "C", "C", "C", "C", "C", "C", "C", "C", "C", "C", "C", "C", "C", "C", "C", "C", "C", "C", "C", "C", "C", "C", "C", "C", "C", "C", "C", "C", "C", "C", "C", "C", "C", "C", "C", "C", "C", "C", "C", "C", "C", "C", "C", "C", "C", "C", "C", "C", "C", "C", "C", "C", "C", "C", "C", "C", "C", "C", "C", "C", "C", "C", "C", "C", "C", "Si", "Si", "Si", "Si", "Co", "Co", "Co", "Co", "Co", "Si", "Co", "Si", "Co", "Si", "Co", "Si", "Si", "Co", "Co", "Si", "Si", "Co", "Co", "Si", "Si", "Co", "Co", "Si", "Si", "Co", "Co", "Si", "Si", "Co", "Co", "Si", "Si", "Co", "Co", "Si"], "cartesian_positions_angstrom": [[-6.384, 0.541, -14.742], [-1.306, 3.923, -14.806], [-8.7, 0.561, -14.636], [-3.745, 4.024, -14.516], [-2.111, 1.752, -14.439], [-7.153, 2.793, -14.402], [-9.554, 2.72, -14.287], [-4.58, 1.826, -14.214], [-5.235, 4.142, -12.756], [-2.563, 0.268, -12.683], [-1.118, 2.503, -12.601], [-8.606, 1.961, -12.533], [-7.618, 4.214, -12.439], [-0.224, 0.312, -12.426], [-6.179, 1.995, -12.424], [-3.451, 2.507, -12.328], [-5.058, 4.346, -10.58], [-2.524, 0.039, -10.562], [-1.243, 2.21, -10.547], [-8.79, 2.165, -10.546], [0.002, 0.014, -10.507], [-3.766, 2.203, -10.496], [-7.561, 4.333, -10.482], [-6.274, 2.155, -10.501], [-3.787, 0.731, -10.08], [-10.056, 2.916, -10.054], [-1.26, 0.751, -10.048], [-6.292, 0.707, -10.03], [-2.498, 2.938, -10.03], [-8.815, 0.721, -10.013], [-7.543, 2.883, -10.015], [-5.028, 2.91, -10.024], [-3.786, 0.727, -8.492], [-1.264, 0.73, -8.479], [-10.066, 2.902, -8.474], [-8.815, 0.725, -8.46], [-7.551, 2.894, -8.461], [-2.51, 2.921, -8.474], [-5.037, 2.906, -8.468], [-6.292, 0.712, -8.469], [-2.522, 1.456, -7.976], [-10.077, 1.452, -7.96], [-1.254, 3.637, -7.962], [-5.035, 1.447, -7.963], [-8.811, 3.629, -7.958], [-7.55, 1.444, -7.952], [-3.777, 3.641, -7.967], [-6.294, 3.626, -7.951], [-2.512, 1.456, -6.424], [-10.072, 1.449, -6.417], [-6.293, 3.631, -6.412], [-8.813, 3.633, -6.414], [-1.256, 3.635, -6.418], [-5.03, 1.453, -6.42], [-7.558, 1.45, -6.412], [-3.768, 3.637, -6.42], [-2.512, 0.003, -5.905], [-5.03, 4.361, -5.905], [-3.77, 2.18, -5.908], [-0.001, 4.358, -5.899], [-1.253, 2.182, -5.903], [-7.552, 4.358, -5.902], [-8.816, 2.18, -5.9], [-6.292, 2.175, -5.906], [-5.036, -0.004, -4.362], [-10.072, -0.005, -4.359], [-2.515, 0.001, -4.362], [-3.775, 2.177, -4.366], [-1.259, 2.181, -4.36], [-7.555, 4.362, -4.364], [-8.814, 2.175, -4.36], [-6.293, 2.177, -4.364], [-3.776, 0.724, -3.852], [-5.032, 2.904, -3.848], [-1.256, 0.727, -3.852], [-2.518, 2.908, -3.852], [-8.814, 0.722, -3.847], [0.0, 2.904, -3.846], [-6.294, 0.723, -3.848], [-7.554, 2.907, -3.852], [-3.777, 0.727, -2.313], [-5.036, 2.907, -2.313], [-1.259, 0.727, -2.313], [-2.518, 2.907, -2.313], [-8.812, 0.727, -2.313], [0.0, 2.907, -2.313], [-6.294, 0.727, -2.313], [-7.553, 2.907, -2.313], [-2.518, 1.454, -1.799], [-3.777, 3.634, -1.799], [0.0, 1.454, -1.799], [-1.259, 3.634, -1.799], [-7.553, 1.454, -1.799], [-8.812, 3.634, -1.799], [-5.036, 1.454, -1.799], [-6.294, 3.634, -1.799], [-2.518, 1.454, -0.257], [-3.777, 3.634, -0.257], [0.0, 1.454, -0.257], [-1.259, 3.634, -0.257], [-7.553, 1.454, -0.257], [-8.812, 3.634, -0.257], [-5.036, 1.454, -0.257], [-6.294, 3.634, -0.257], [-1.259, 2.18, 0.257], [-2.518, 4.361, 0.257], [-8.812, 2.18, 0.257], [0.0, 4.361, 0.257], [-6.294, 2.18, 0.257], [-7.553, 4.361, 0.257], [-3.777, 2.18, 0.257], [-5.036, 4.361, 0.257], [-1.259, 2.18, 1.799], [-2.518, 4.361, 1.799], [-8.812, 2.18, 1.799], [0.0, 4.361, 1.799], [-6.294, 2.18, 1.799], [-7.553, 4.361, 1.799], [-3.777, 2.18, 1.799], [-5.036, 4.361, 1.799], [0.0, 2.907, 2.313], [-1.259, 0.727, 2.313], [-7.553, 2.907, 2.313], [-8.812, 0.727, 2.313], [-5.036, 2.907, 2.313], [-6.294, 0.727, 2.313], [-2.518, 2.907, 2.313], [-3.777, 0.727, 2.313], [-0.002, 2.899, 3.852], [-1.258, 0.721, 3.856], [-7.554, 2.902, 3.849], [-8.812, 0.721, 3.857], [-5.031, 2.906, 3.845], [-6.294, 0.73, 3.849], [-2.517, 2.902, 3.85], [-3.776, 0.724, 3.848], [-6.29, 3.634, 4.36], [-3.774, 3.634, 4.366], [-7.553, 1.449, 4.364], [-5.033, 1.454, 4.358], [-1.259, 3.628, 4.371], [-2.519, 1.45, 4.361], [-0.001, 1.446, 4.37], [-8.813, 3.626, 4.37], [-5.038, 1.466, 5.902], [-2.526, 1.456, 5.908], [-6.293, 3.636, 5.907], [-7.555, 1.454, 5.903], [-0.004, 1.442, 5.918], [-3.78, 3.636, 5.908], [-1.264, 3.633, 5.917], [-8.81, 3.628, 5.915], [-8.812, 2.17, 6.411], [-6.299, 2.185, 6.409], [-3.786, 2.189, 6.413], [-5.028, 0.012, 6.415], [-10.072, 4.348, 6.42], [-7.549, 0.0, 6.419], [-1.267, 2.173, 6.42], [-2.523, 0.006, 6.418], [-8.818, 2.156, 7.965], [-6.295, 2.192, 7.966], [-2.516, 0.019, 7.982], [-3.786, 2.194, 7.969], [-0.003, 4.346, 7.984], [-7.54, 4.352, 7.984], [-5.026, 0.022, 7.989], [-1.273, 2.165, 7.993], [-2.538, 2.928, 8.442], [-6.284, 0.742, 8.445], [-0.015, 2.881, 8.446], [-8.8, 0.69, 8.439], [-7.562, 2.891, 8.481], [-5.042, 2.931, 8.476], [-3.762, 0.763, 8.497], [-1.25, 0.705, 8.518], [-2.848, 3.21, 10.272], [-0.125, 2.708, 10.368], [-6.059, 1.019, 10.362], [-8.757, 0.569, 10.394], [-7.755, 2.675, 10.466], [-5.176, 3.211, 10.536], [-3.728, 0.982, 10.62], [-1.074, 0.493, 10.696], [-1.722, 2.533, 12.158], [-6.808, 3.419, 12.222], [-9.217, 3.499, 12.334], [-4.188, 2.456, 12.381], [-7.669, 1.262, 12.567], [-2.556, 0.369, 12.458], [-4.992, 0.266, 12.744], [-9.99, 1.243, 12.688], [-0.794, 3.395, 14.07], [-5.75, 2.489, 14.133], [-3.139, 3.406, 14.238], [-8.24, 2.573, 14.312], [-6.594, 0.384, 14.42], [-1.581, 1.26, 14.507], [-9.071, 0.344, 14.652], [-3.93, 1.181, 14.665], [-4.829, 3.384, 16.024], [-9.788, 2.507, 16.05], [-7.19, 3.433, 16.177], [-2.183, 2.562, 16.266], [-0.548, 0.382, 16.373], [-5.612, 1.251, 16.457], [-3.014, 0.326, 16.587], [-7.972, 1.204, 16.611], [-8.872, 3.361, 17.972], [-3.732, 2.527, 17.983], [-1.151, 3.442, 18.132], [-6.21, 2.565, 18.214], [-4.564, 0.394, 18.321], [-9.665, 1.224, 18.401], [-7.057, 0.309, 18.502], [-1.937, 1.216, 18.57]]}, "structure_relaxed_in_r2scan": {"lattice_angstrom": [[0.0, 4.361, 0.0], [-10.071, 0.0, 0.0], [3.402, -1.462, 34.674]], "species": ["Si", "Co", "Co", "Si", "Si", "Co", "Si", "Co", "Co", "Co", "Co", "Co", "Si", "Si", "Si", "Si", "C", "C", "C", "C", "C", "C", "C", "C", "C", "C", "C", "C", "C", "C", "C", "C", "C", "C", "C", "C", "C", "C", "C", "C", "C", "C", "C", "C", "C", "C", "C", "C", "C", "C", "C", "C", "C", "C", "C", "C", "C", "C", "C", "C", "C", "C", "C", "C", "C", "C", "C", "C", "C", "C", "C", "C", "C", "C", "C", "C", "C", "C", "C", "C", "C", "C", "C", "C", "C", "C", "C", "C", "C", "C", "C", "C", "C", "C", "C", "C", "C", "C", "C", "C", "C", "C", "C", "C", "C", "C", "C", "C", "C", "C", "C", "C", "C", "C", "C", "C", "C", "C", "C", "C", "C", "C", "C", "C", "C", "C", "C", "C", "C", "C", "C", "C", "C", "C", "C", "C", "C", "C", "C", "C", "C", "C", "C", "C", "C", "C", "C", "C", "C", "C", "C", "C", "C", "C", "C", "C", "C", "C", "C", "C", "C", "C", "C", "C", "C", "C", "C", "C", "C", "C", "C", "C", "C", "C", "C", "C", "Si", "Si", "Si", "Si", "Co", "Co", "Co", "Co", "Co", "Si", "Co", "Si", "Co", "Si", "Co", "Si", "Si", "Co", "Co", "Si", "Si", "Co", "Co", "Si", "Si", "Co", "Co", "Si", "Si", "Co", "Co", "Si", "Si", "Co", "Co", "Si", "Si", "Co", "Co", "Si"], "cartesian_positions_angstrom": [[-6.291, 0.496, -14.76], [-1.164, 3.918, -14.75], [-8.618, 0.504, -14.596], [-3.657, 3.993, -14.525], [-1.999, 1.764, -14.402], [-7.058, 2.729, -14.384], [-9.449, 2.668, -14.206], [-4.48, 1.777, -14.221], [-5.188, 4.117, -12.771], [-2.546, 0.318, -12.694], [-1.096, 2.576, -12.481], [-8.516, 1.874, -12.455], [-7.52, 4.12, -12.501], [-0.23, 0.407, -12.532], [-6.061, 1.955, -12.428], [-3.434, 2.52, -12.311], [-5.061, 4.337, -10.573], [-2.53, 0.028, -10.569], [-1.26, 2.202, -10.531], [-8.807, 2.181, -10.536], [-0.011, 0.008, -10.526], [-3.775, 2.196, -10.495], [-7.567, 4.346, -10.513], [-6.284, 2.144, -10.498], [-3.792, 0.726, -10.081], [-10.066, 2.909, -10.061], [-1.273, 0.746, -10.068], [-6.302, 0.696, -10.042], [-2.512, 2.93, -10.028], [-8.821, 0.727, -10.042], [-7.555, 2.89, -10.035], [-5.036, 2.904, -10.026], [-3.786, 0.731, -8.498], [-1.258, 0.739, -8.489], [-10.066, 2.912, -8.487], [-8.814, 0.723, -8.481], [-7.547, 2.904, -8.477], [-2.513, 2.921, -8.476], [-5.036, 2.913, -8.472], [-6.296, 0.717, -8.473], [-2.521, 1.458, -7.982], [-10.068, 1.457, -7.979], [-1.252, 3.645, -7.975], [-5.038, 1.454, -7.971], [-8.808, 3.632, -7.971], [-7.554, 1.451, -7.971], [-3.775, 3.644, -7.967], [-6.295, 3.631, -7.954], [-2.525, 1.461, -6.433], [-10.073, 1.459, -6.43], [-6.294, 3.634, -6.413], [-8.806, 3.636, -6.428], [-1.259, 3.642, -6.429], [-5.037, 1.452, -6.427], [-7.55, 1.45, -6.424], [-3.783, 3.639, -6.423], [-2.521, 0.007, -5.919], [-5.039, 4.366, -5.91], [-3.783, 2.183, -5.912], [0.003, 4.363, -5.917], [-1.263, 2.185, -5.921], [-7.55, 4.361, -5.904], [-8.809, 2.182, -5.913], [-6.293, 2.179, -5.91], [-5.04, 0.004, -4.373], [-10.063, 0.006, -4.372], [-2.52, 0.01, -4.374], [-3.782, 2.188, -4.368], [-1.253, 2.187, -4.376], [-7.549, 4.364, -4.365], [-8.804, 2.182, -4.37], [-6.295, 2.179, -4.37], [-3.782, 0.731, -3.855], [-5.042, 2.912, -3.854], [-1.255, 0.731, -3.858], [-2.517, 2.912, -3.859], [-8.805, 0.732, -3.852], [0.008, 2.911, -3.857], [-6.294, 0.731, -3.85], [-7.548, 2.91, -3.855], [-3.777, 0.727, -2.313], [-5.036, 2.907, -2.313], [-1.259, 0.727, -2.313], [-2.518, 2.907, -2.313], [-8.812, 0.727, -2.313], [0.0, 2.907, -2.313], [-6.294, 0.727, -2.313], [-7.553, 2.907, -2.313], [-2.518, 1.454, -1.799], [-3.777, 3.634, -1.799], [0.0, 1.454, -1.799], [-1.259, 3.634, -1.799], [-7.553, 1.454, -1.799], [-8.812, 3.634, -1.799], [-5.036, 1.454, -1.799], [-6.294, 3.634, -1.799], [-2.518, 1.454, -0.257], [-3.777, 3.634, -0.257], [0.0, 1.454, -0.257], [-1.259, 3.634, -0.257], [-7.553, 1.454, -0.257], [-8.812, 3.634, -0.257], [-5.036, 1.454, -0.257], [-6.294, 3.634, -0.257], [-1.259, 2.18, 0.257], [-2.518, 4.361, 0.257], [-8.812, 2.18, 0.257], [0.0, 4.361, 0.257], [-6.294, 2.18, 0.257], [-7.553, 4.361, 0.257], [-3.777, 2.18, 0.257], [-5.036, 4.361, 0.257], [-1.259, 2.18, 1.799], [-2.518, 4.361, 1.799], [-8.812, 2.18, 1.799], [0.0, 4.361, 1.799], [-6.294, 2.18, 1.799], [-7.553, 4.361, 1.799], [-3.777, 2.18, 1.799], [-5.036, 4.361, 1.799], [0.0, 2.907, 2.313], [-1.259, 0.727, 2.313], [-7.553, 2.907, 2.313], [-8.812, 0.727, 2.313], [-5.036, 2.907, 2.313], [-6.294, 0.727, 2.313], [-2.518, 2.907, 2.313], [-3.777, 0.727, 2.313], [0.002, 2.908, 3.856], [-1.257, 0.728, 3.855], [-7.55, 2.907, 3.858], [-8.811, 0.727, 3.857], [-5.033, 2.91, 3.854], [-6.294, 0.728, 3.855], [-2.514, 2.909, 3.854], [-3.771, 0.73, 3.851], [-6.29, 3.636, 4.371], [-3.771, 3.639, 4.367], [-7.552, 1.454, 4.367], [-5.031, 1.456, 4.365], [-1.254, 3.635, 4.372], [-2.514, 1.458, 4.368], [0.001, 1.454, 4.369], [-8.809, 3.634, 4.37], [-5.024, 1.456, 5.906], [-2.514, 1.462, 5.907], [-6.281, 3.635, 5.919], [-7.546, 1.45, 5.912], [0.001, 1.45, 5.914], [-3.766, 3.643, 5.911], [-1.258, 3.638, 5.922], [-8.802, 3.63, 5.921], [-8.808, 2.171, 6.423], [-6.282, 2.175, 6.416], [-3.773, 2.188, 6.414], [-5.022, 0.01, 6.424], [-10.061, 4.36, 6.429], [-7.538, -0.002, 6.429], [-1.257, 2.178, 6.421], [-2.511, 0.021, 6.426], [-8.804, 2.169, 7.981], [-6.283, 2.19, 7.981], [-2.511, 0.024, 7.986], [-3.781, 2.195, 7.967], [0.0, 4.347, 8.008], [-7.533, 4.355, 8.006], [-5.015, 0.02, 7.994], [-1.267, 2.163, 7.99], [-2.529, 2.927, 8.429], [-6.282, 0.731, 8.462], [-0.008, 2.879, 8.461], [-8.789, 0.707, 8.468], [-7.542, 2.906, 8.474], [-5.034, 2.923, 8.462], [-3.759, 0.766, 8.499], [-1.249, 0.712, 8.517], [-2.871, 3.227, 10.25], [-0.242, 2.669, 10.377], [-6.06, 1.114, 10.479], [-8.827, 0.451, 10.447], [-7.845, 2.581, 10.383], [-5.196, 3.283, 10.419], [-3.751, 1.025, 10.627], [-1.107, 0.47, 10.724], [-1.812, 2.489, 12.16], [-6.914, 3.382, 12.131], [-9.309, 3.442, 12.325], [-4.28, 2.475, 12.339], [-7.741, 1.216, 12.533], [-2.636, 0.344, 12.462], [-5.122, 0.265, 12.681], [-10.065, 1.211, 12.704], [-0.886, 3.379, 14.069], [-5.829, 2.472, 14.082], [-3.236, 3.385, 14.231], [-8.3, 2.544, 14.297], [-6.662, 0.362, 14.404], [-1.672, 1.237, 14.5], [-9.122, 0.315, 14.632], [-4.02, 1.159, 14.659], [-4.904, 3.359, 16.005], [-9.863, 2.491, 16.026], [-7.257, 3.403, 16.17], [-2.255, 2.548, 16.258], [-0.614, 0.368, 16.357], [-5.684, 1.222, 16.442], [-3.077, 0.31, 16.588], [-8.038, 1.179, 16.607], [-8.926, 3.342, 17.953], [-3.823, 2.5, 17.982], [-1.204, 3.42, 18.115], [-6.283, 2.543, 18.205], [-4.643, 0.366, 18.314], [-9.709, 1.208, 18.384], [-7.116, 0.291, 18.529], [-1.992, 1.201, 18.544]]}}], "notes_on_the_results": {"notes": ["at hole barriers under 0.59 eV the Fermi level is inside r²SCAN's own valence band, whose holes may hold the barrier up"]}, "run_times": ["structure search with the learned potential PET-MAD, 5 runs (212 to 302 atoms): 1,099 to 2,544 s each on 16 vCPUs (AMD EPYC, Intel Xeon).", "r²SCAN relaxation in our DFT code (216 atoms): 452 s on 16 vCPUs (AMD EPYC).", "r²SCAN single point in our DFT code (216 atoms): 1,868 s on 16 vCPUs (Intel Xeon)."]}